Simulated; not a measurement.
{"material": "amorphous Si₇₉Al₂₁ oxynitride with 21% N", "nominal_atomic_percent": {"Al": 7.74, "N": 13.26, "O": 49.9, "Si": 29.1}, "how_its_cells_were_made": "The learned potential PET-MAD-S 1.6 cooled 6 melts of about 100 atoms (starting temperature 3900 to 4400 K) at 86 to 96 K/ps, with its pressure corrected to DFT's, to 45% of their starting temperature, and then to 300 K in a few ps. VASP, in r²SCAN+rVV10 without spin, then relaxed each glass's atoms and volume at 0 K. Springs kept the hot anions from pairing. So fast a quench leaves more disorder than a real glass has, and the composition may really crystallise or unmix.", "cell": "Number 1 of 6. One cell's values scatter about the glass's.", "atoms_in_the_cell": {"Al": 8, "N": 14, "O": 51, "Si": 30}, "structure": {"method": "A learned potential's quench, last relaxed in r²SCAN+rVV10 by our DFT code.", "cubic_cell_side_angstrom": 10.88, "positions_angstrom": {"Al": [[4.18, 2.17, 7.85], [5.42, 9.61, 0.11], [6.59, 7.28, 9.33], [7.93, 9.51, 10.35], [9.4, 0.16, 5.98], [2.97, 0.29, 9.73], [3.0, 5.3, 1.92], [9.08, 3.57, 1.91]], "N": [[6.37, 0.55, 2.69], [1.5, 2.33, 0.51], [7.54, 2.65, 1.98], [10.53, 3.38, 3.08], [6.75, 2.3, 4.91], [3.85, 8.42, 0.35], [9.54, 6.76, 1.88], [4.37, 9.94, 9.28], [2.54, 4.06, 3.24], [0.82, 6.02, 7.71], [5.32, 0.82, 7.15], [3.94, 8.21, 5.0], [3.57, 2.04, 9.62], [6.82, 0.0, 0.07]], "O": [[2.09, 10.42, 4.92], [6.62, 8.33, 10.75], [2.01, 1.08, 2.83], [9.37, 9.22, 0.35], [9.39, 9.38, 6.41], [10.21, 9.2, 2.88], [2.74, 5.17, 6.19], [1.13, 8.08, 0.9], [10.33, 1.81, 9.6], [9.36, 3.05, 5.47], [6.62, 7.38, 5.07], [2.56, 1.73, 7.16], [3.9, 6.59, 2.65], [7.77, 8.95, 2.99], [10.66, 8.25, 8.41], [7.97, 8.5, 8.73], [9.86, 3.7, 0.41], [2.34, 7.96, 8.88], [1.34, 10.84, 9.17], [3.57, 1.9, 4.7], [7.25, 5.73, 9.1], [0.34, 10.86, 1.14], [7.69, 4.92, 4.72], [4.99, 2.95, 2.81], [4.73, 4.3, 4.94], [1.49, 8.23, 6.32], [9.1, 7.23, 4.45], [9.59, 4.71, 8.66], [7.99, 0.82, 6.68], [5.04, 6.27, 6.67], [10.84, 0.98, 7.15], [4.88, 7.21, 9.05], [3.26, 4.5, 0.36], [2.69, 10.67, 0.65], [1.12, 5.66, 2.03], [0.68, 3.61, 6.93], [9.8, 0.77, 4.39], [6.42, 10.37, 5.0], [8.43, 6.31, 6.82], [4.57, 3.8, 7.54], [3.32, 9.88, 7.02], [9.47, 10.43, 8.83], [5.29, 8.97, 2.84], [0.58, 5.23, 4.83], [1.0, 1.99, 5.03], [1.06, 3.94, 9.62], [5.66, 8.84, 7.07], [0.14, 6.2, 10.42], [8.94, 0.53, 1.72], [2.72, 8.96, 2.74], [7.56, 3.87, 7.14]], "Si": [[9.13, 7.95, 2.99], [10.78, 0.5, 8.8], [3.9, 3.35, 3.94], [3.78, 8.23, 9.55], [7.4, 0.93, 1.37], [1.61, 0.87, 1.33], [9.88, 10.11, 1.57], [7.96, 6.46, 5.26], [5.3, 7.7, 5.96], [6.52, 9.9, 3.43], [0.1, 6.77, 1.08], [2.49, 8.92, 1.14], [9.32, 9.01, 7.96], [0.12, 2.89, 10.56], [0.14, 5.29, 9.1], [6.57, 0.86, 5.95], [4.0, 8.07, 3.27], [2.75, 3.18, 10.51], [1.17, 5.06, 6.35], [6.4, 2.2, 3.2], [10.24, 2.31, 4.34], [1.12, 2.11, 6.73], [8.18, 5.14, 7.97], [4.81, 10.15, 7.6], [2.28, 1.02, 4.38], [4.31, 4.87, 6.4], [0.92, 4.56, 3.35], [2.7, 9.15, 5.75], [7.78, 3.51, 5.57], [1.16, 7.68, 7.82]]}}, "density": {"method": "The volume that VASP's r²SCAN+rVV10 gave after the learned potential's quench.", "known_error": "It was 4% from the measured density (root mean square) in 45 oxide glasses and dense films.", "g_per_cm3": 2.67}, "thermal_conductivity": {"method": "Calculated by the harmonic theory of Allen and Feldman, in r²SCAN+rVV10 without spin, by our plane-wave PAW DFT code. That relaxed the cell's atoms again at its volume, to 0.003 eV/Å, and found its force constants by perturbation theory, at 500 eV and Γ. They were interpolated to 4×4×4 wavevectors, with the long-ranged forces of the Born charges. A mode's diffusivity sums its couplings to the others by the heat flux, and we gave that sum's delta function a Gaussian's standard deviation of 1.5 meV, which is four spacings of the lower half of the modes. The modes have Bose–Einstein statistics, and the structure is frozen at every temperature. Anharmonicity, the long free paths of sound waves, any electrons' heat and a film's interfaces are left out.", "known_error": "It usually reads low, and it failed its check on films. For about 55 bulk oxide glasses at room temperature, it gave a median 0.8 of the measured value, and 0.65 to 1.1 for eight in ten. About a quarter of those were measured as diffusivities, which we multiplied by our own heat capacities. For 19 oxide and nitride films the median was 0.8 too, but that range was 0.5 to 1.6, and it predicted the changes between one laboratory's films no better than assuming none. In–Zn and In–Ga–Zn oxides read 0.45 to 0.75, and no oxide of Hf or Zr could be checked. Other temperatures are nearly unchecked, and the cold values can be much lower still, as Si₃N₄'s was at 100 K.", "at_300_k_w_per_m_k": 1.0, "along_x_y_and_z_at_300_k_w_per_m_k": [0.965, 1.04, 1.01], "by_temperature_w_per_m_k": {"100 K": 0.441, "150 K": 0.652, "200 K": 0.805, "250 K": 0.918, "300 K": 1.0, "400 K": 1.12, "500 K": 1.19, "600 K": 1.24}}, "dielectric_response": {"method": "Perturbation theory in r²SCAN+rVV10 by our DFT code, on a shifted 2×2×2 mesh, with the ions' part from the harmonic modes at Γ. One soft mode can dominate that part in a cell.", "known_error": "These weren't themselves checked against measurements. In 356 oxide cells both constants were a median 2% above those of a method in VASP, whose static constant erred by about 25% against measured oxides. That one was 1.6 to 1.8 times too high for five of nine films with much La or Zr, and only 0.4 to 0.6 of the four highest measured constants, those of Nb₂O₅, SrTa₂O₆, LaLuO₃ and a bismuth borate.", "electronic_dielectric_constant": 2.73, "static_dielectric_constant": 6.26, "mean_born_charges_e": {"Al": 2.7, "N": -2.05, "O": -1.75, "Si": 3.22}}, "run_times": ["r²SCAN+rVV10 relaxation, perturbation theory with a field and Allen–Feldman sums in our DFT code (103 atoms): 363 s on 16 vCPUs (AMD EPYC)."]}